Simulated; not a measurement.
{"formula": "EuOs2P2", "space_group": "I4/mmm", "property": "band gap", "method": {"name": "HSE06, without phonons or spin–orbit coupling", "program": "dft", "known_error": "In our tests HSE06 closed several narrow gaps, of up to 0.3 eV, and an optical one of 0.75 eV. A zero can also be false where the real crystal has a lower symmetry."}, "notes": ["The run keeps the crystal's symmetry, so it could miss a gap that needs orbitals or charges to order.", "The remaining notes are on the crystal's structure and ground state.", "A real form can lie above another if it is made at high pressure or temperature. DFT can also misrank two forms, as r²SCAN puts rutile above anatase, and hcp Co above bcc.", "r²SCAN puts Eu's filled 4f levels too high, which narrows the gap of a compound of divalent Eu or closes it, and its volume can be 5% too small.", "r²SCAN can choose the wrong magnetic order in a metal."], "caution": "The crystal's structure or ground state is in some doubt; see the notes after the results.", "values": {"band_gap_eV": 0.0}, "structure": {"cell": {"a": 4.055, "c": 10.739}, "sites": [["Eu", "2a", 0, 0, 0], ["Os", "4d", 0, 0.5, 0.25], ["P", "4e", 0, 0, 0.3562]], "relaxed_in": "r²SCAN", "starting_structure": "a calculated one from the Materials Project"}, "ground_state": {"method": "r²SCAN", "program": "dft", "energy_above_hull_meV_per_atom": 8, "band_gap_eV": 0.0, "band_gap_with_spin_orbit_eV": 0.0, "magnetic_order": "ferromagnetic"}, "notes_on_the_results": {"notes": ["Neither spin has a gap at the Fermi level in HSE06.", "The remaining notes are on the crystal's structure and ground state.", "The crystal lies 8 meV per atom above another structure of this formula, one from our own calculations in space group Fddd."]}, "run_times": {"this_property": ["HSE06 single point with band energies, 2 runs (5 atoms, 243 k-points, bands at 8 k-points, spin-polarised): 2.5 min each on 16 vCPUs (AMD EPYC).", "PBEsol+U single point, 2 runs (5 atoms, 32 k-points, spin-polarised): 5 s each on 4 vCPUs (AMD EPYC).", "PBEsol+U search for the lowest filling of the orbitals (5 atoms, 32 k-points, spin-polarised, light settings): 5 s on 4 vCPUs (AMD EPYC).", "Together these used 81 vCPU-minutes."]}}